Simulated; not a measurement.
{"formula": "VSe2", "space_group": "P-3m1", "property": "relaxed structure and ground state", "method": {"name": "optB88-vdW", "program": "VASP 6.6.1", "in_general": "The crystal is relaxed with density functional theory in VASP, a plane-wave PAW code, using optB88-vdW, a nonlocal van der Waals functional, with spin. DFT starts from a learned potential's guess (PET-MAD or PET-OMat) where that lies near the starting structure, and from the starting structure too where the guess goes far. A few collinear magnetic orders are tried wherever a moment survives, and the relaxation keeps the starting symmetry unless such an order lowers it. All this is at 0 K, for perfectly ordered crystals, without zero-point energy, spin–orbit coupling or a Hubbard U. VASP gives the energies, forces and stresses, and our own optimiser moves the atoms and the cell, with the stress corrected for the finite cutoff.", "caveats": ["This functional's exchange is a GGA's, which makes a magnetic insulator's gap far too narrow, or closes it. In our test rev-vdW-DF2 gave NiCl₂ 1.0 eV, where HSE06 gave 4.2.", "The ground state's runs didn't search the filling of the open d or f shell, so a state of lower energy, perhaps with a gap, may have been missed."]}, "notes": ["This functional's exchange is a GGA's, which makes a magnetic insulator's gap far too narrow, or closes it. In our test rev-vdW-DF2 gave NiCl₂ 1.0 eV, where HSE06 gave 4.2."], "caution": "Some of these results are doubtful; see the notes after them.", "structure": {"cell": {"a": 3.374, "c": 6.213}, "sites": [["V", "1a", 0, 0, 0], ["Se", "2d", "1/3", "2/3", 0.2521]], "relaxed_in": "optB88-vdW", "starting_structure": "a calculated one from the Materials Project", "before_relaxation": {"space_group": "P-3m1", "cell": {"a": 3.426, "c": 6.35}, "sites": [["V", "1a", 0, 0, 0], ["Se", "2d", "1/3", "2/3", 0.2413]]}}, "values": {"volume_Å3_per_atom": 20.42, "density_g_per_cm3": 5.66, "formation_energy_eV_per_atom": -0.717, "band_gap_eV": 0.0, "magnetic_order": "ferromagnetic", "net_spin_moment_μB_per_formula_unit": 0.68, "largest_atomic_spin_moment_μB": 0.68}, "notes_on_the_results": {"notes": ["Relaxed VSe₂: space group P-3m1, 3 atoms in the primitive cell, 20.42 Å³ per atom, 5.66 g/cm³", "Neighbours: V has 6 Se at 2.50 Å [VSe₆ octahedron, angles 85 to 95°]. Se has 3 V at 2.50 Å. The shortest V–V distance is 3.37 Å.", "The strongest bonds, judged by their lengths, form layers, and the shortest contact between those is Se–Se at 3.64 Å.", "DFT ends in this structure both from the starting structure and from a learned potential's guess.", "Formation energy: −0.717 eV per atom, from bcc V (space group Im-3m) and trigonal Se (space group P3_121).", "Magnetism: undecided, since the lowest states are too close to rank with confidence. One has opposed spins and no net moment, and the results here are for another, which is ferromagnetic, with a net moment of 0.68 μB per formula unit (μ₀M = 0.129 T). The moments within atomic spheres, whose radii are about 0.4 of each atom's shortest bond and so grow with it, are V 0.68, Se −0.04 μB.", "This is the lowest state found from eight collinear starts. On the structure relaxed from parallel spins, rougher runs with fewer k-points give the states these energies in meV per V, by the share of V–V pairs that are opposed: parallel, 0; none at 3.37 Å, none at 5.85 Å and all at 6.21 Å, +3.1; 2/3 at 3.37 Å, 1/3 at 5.85 Å and none at 6.21 Å, +9.3; 2/3 at 3.37 Å, 1/3 at 5.85 Å and all at 6.21 Å, +10.9. With each relaxed and with the full k-points, the best other state lies 0.8 meV per V higher. The list leaves out further states, from +14.3 up.", "Band gap (optB88-vdW): none, so it is a metal. The density of states at the Fermi level, averaged over about 0.1 eV, is 0.50 per eV per atom. Its spin polarisation is 8%, in favour of the minority spin."]}, "run_times": {"this_calculation": ["VASP, optB88-vdW single point, 12 runs (light settings): from 12 s (3 atoms, 72 k-points, spin-polarised) to 3.9 min (6 atoms, 250 k-points, spin-polarised) on 16 vCPUs, summing to 20 min.", "The learned potential PET-OMat, finite-difference Hessian to precondition DFT's relaxation, 8 runs: from 8 s to 13 s (both of those: 3 atoms) on 4 vCPUs (Intel Xeon), summing to 74 s.", "VASP, optB88-vdW relaxation, 8 runs (spin-polarised): from 54 s (3 atoms, 196 k-points, 4 steps) to 27 min (12 atoms, 576 k-points, 3 steps) on 16 vCPUs (AMD EPYC), summing to 57 min.", "VASP, optB88-vdW single point with band energies (3 atoms, 2,304 k-points, bands at 238 k-points, spin-polarised): 1.8 min on 16 vCPUs (Intel Xeon).", "Together these used 21 vCPU-hours."]}}